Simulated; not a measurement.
{"formula": "ReB2", "space_group": "P6_3/mmc", "property": "relaxed structure and ground state", "method": {"name": "revPBE", "program": "dft", "in_general": "The crystal is relaxed with density functional theory in a plane-wave PAW code, using revPBE, a GGA functional, with spin. DFT starts from a learned potential's guess (PET-MAD or PET-OMat) where that lies near the starting structure, and from the starting structure too where the guess goes far. A few collinear magnetic orders are tried wherever a moment survives, and the relaxation keeps the starting symmetry unless such an order lowers it. All this is at 0 K, for perfectly ordered crystals, without zero-point energy, spin–orbit coupling, a Hubbard U or long-range dispersion forces."}, "values": {"volume_Å3_per_atom": 9.25, "density_g_per_cm3": 12.44, "formation_energy_eV_per_atom": -0.428, "band_gap_eV": 0.0, "magnetic_order": "none"}, "structure": {"cell": {"a": 2.921, "c": 7.513}, "sites": [["Re", "2c", "1/3", "2/3", 0.25], ["B", "4f", "1/3", "2/3", 0.5478]], "relaxed_in": "revPBE", "starting_structure": "a measured one from the Crystallography Open Database", "before_relaxation": {"space_group": "P6_3/mmc", "cell": {"a": 2.9, "c": 7.478}, "sites": [["Re", "2c", "1/3", "2/3", 0.25], ["B", "4f", "1/3", "2/3", 0.548]]}}, "measured": ["Measured at an unlisted temperature: a = 2.900 Å and c = 7.478 Å (Acta Crystallographica, 1962; COD 2310090). The relaxed volume is 1.9% larger. In the measured cell, the relaxed fractional coordinates put every atom within 0.01 Å of its measured place."], "notes_on_the_results": {"notes": ["Relaxed ReB₂: space group P6_3/mmc, 6 atoms in the primitive cell, 9.25 Å³ per atom, 12.44 g/cm³", "Neighbours: Re has 8 B (2 at 2.24 and 6 at 2.27 Å) and 6 Re at 2.92 Å. B has 3 B at 1.83 Å and 4 Re (1 at 2.24 and 3 at 2.27 Å).", "Formation energy: −0.428 eV per atom, from hcp Re (space group P6_3/mmc) and α-rhombohedral B (space group R-3m).", "Magnetism: no moments. No lower state came from starting with parallel spins.", "Band gap (revPBE): none, so it is a metal. The density of states at the Fermi level, averaged over about 0.1 eV, is 0.22 per eV per atom."]}, "run_times": {"this_calculation": ["revPBE single point, 5 runs (6 atoms): from 2 s (720 k-points, light settings) to 7 s (720 k-points, spin-polarised, light settings) on 4 vCPUs, summing to 21 s.", "revPBE relaxation, 2 runs (6 atoms): 10 s (2,023 k-points, 5 steps) and 13 s (845 k-points, 6 steps) on 4 vCPUs (AMD EPYC).", "revPBE single point with band energies (6 atoms, 1,176 k-points, bands at 278 k-points): 3 s on 4 vCPUs (AMD EPYC).", "Together these used 3.1 vCPU-minutes."]}}